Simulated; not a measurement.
{"material": "Ag(111) on NiSi(210) (MnP structure)", "family": "metal films on silicides and a germanide", "design": {"metal": "Ag(111)", "substrate": "NiSi(210)"}, "interface": "Ag(111) on NiSi(210) (MnP structure)", "metal_structure": "fcc", "model": "A clean film on a clean face, at 0 K. It is strained to a common cell with at least six of its atoms to a layer, and never to a smaller one or a multiple of that, even where the two lattices match, so it usually meets the face at many different sites. The work of adhesion is the work to part them, or twice the metal's surface energy if that is less. The contact angle follows from it by the Young–Dupré equation.", "method": "r²SCAN+rVV10 with PAW at 450 eV, in the DFT code. The learned potential PET-MAD searched for the face's reconstruction and the film's placing, and DFT relaxed the lowest that it found, with the ceramic's lower half held and the film's outer layers rigid. There is no dipole correction. Each material's crystal and surface energy, and an insulator's band edges, were calculated once beforehand, and aren't among this design's timed runs.", "check_against_measurements": {"summary": "No measurement of wetting was found for these crystals, so the values are unchecked. On insulating oxides and halides, the same method's changes were 0.73 J/m² off, against 0.84 for predicting none.", "properties": {}}, "work_of_adhesion_J_per_m2": 2.24, "work_to_part_J_per_m2": 2.24, "work_to_part_before_sides_relax_J_per_m2": 2.52, "work_to_part_by_PET_MAD_J_per_m2": 1.73, "given_back_as_sides_relax_J_per_m2": {"film": 0.22, "ceramic": 0.06}, "contact_angle_degrees": 36, "metal_surface_energy_J_per_m2": 1.24, "ceramic_surface_energy_mean_of_both_faces_J_per_m2": 2.23, "first_layer_above_highest_ceramic_atom_angstrom": 1.81, "first_layer_to_nearest_ceramic_atom": {"Ag–Si": {"least_angstrom": 2.4, "mean_angstrom": 2.66, "film_atoms": 13, "film_atoms_near_the_least": 10, "near_means_within_angstrom": 0.35}, "Ag–Ni": {"least_angstrom": 2.57, "mean_angstrom": 2.77, "film_atoms": 13, "film_atoms_near_the_least": 11, "near_means_within_angstrom": 0.35}}, "in_the_top_angstrom_of_a_cell_of_the_bare_face": "2 Si and 2 Ni", "area_angstrom2": 93.3, "film_principal_strains": [0.0681, -0.0662], "angle_as_laid_between_film_shortest_in_plane_bond_and_face_shortest_repeat_degrees": 12.2, "k_mesh": [3, 3, 1], "crystals": ["NiSi is indexed in Pnma, with a = 5.106 Å, b = 3.337 Å, c = 5.549 Å, as DFT relaxed it. It started from the Crystallography Open Database's entry 2300558, which PET-MAD relaxed first."], "structure_relaxed_by_PET_MAD": {"cell_angstrom": [[-8.403, 5.549, 0.0], [-8.403, -5.549, 0.0], [0.0, 0.0, 29.564]], "elements": ["Si", "Si", "Si", "Si", "Ni", "Ni", "Ni", "Ni", "Ni", "Ni", "Ni", "Ni", "Si", "Si", "Si", "Si", "Si", "Si", "Si", "Si", "Ni", "Ni", "Ni", "Ni", "Ni", "Ni", "Ni", "Ni", "Si", "Si", "Si", "Si", "Si", "Si", "Si", "Si", "Ni", "Ni", "Ni", "Ni", "Ni", "Ni", "Ni", "Ni", "Si", "Si", "Si", "Si", "Si", "Si", "Si", "Si", "Ni", "Ni", "Ni", "Ni", "Ni", "Ni", "Ni", "Ni", "Si", "Si", "Si", "Si", "Si", "Si", "Si", "Si", "Ni", "Ni", "Ni", "Ni", "Ni", "Ni", "Ni", "Ni", "Si", "Si", "Si", "Si", "Ag", "Ag", "Ag", "Ag", "Ag", "Ag", "Ag", "Ag", "Ag", "Ag", "Ag", "Ag", "Ag", "Ag", "Ag", "Ag", "Ag", "Ag", "Ag", "Ag", "Ag", "Ag", "Ag", "Ag", "Ag", "Ag", "Ag", "Ag", "Ag", "Ag", "Ag", "Ag", "Ag", "Ag", "Ag", "Ag", "Ag", "Ag", "Ag", "Ag", "Ag", "Ag", "Ag", "Ag", "Ag", "Ag", "Ag", "Ag", "Ag", "Ag", "Ag", "Ag"], "positions_angstrom": [[-11.058, -3.52, 5.5], [-11.058, 2.029, 5.5], [-6.857, 0.744, 5.5], [-15.26, 0.744, 5.5], [-4.656, 1.026, 5.808], [-13.059, 1.026, 5.808], [-8.858, -3.802, 5.809], [-8.858, 1.747, 5.809], [-14.329, -0.919, 6.818], [-5.926, -0.919, 6.818], [-10.128, -1.857, 6.818], [-10.128, 3.692, 6.818], [-7.805, 3.372, 6.86], [-7.805, -2.176, 6.86], [-12.006, -0.599, 6.86], [-3.604, -0.599, 6.86], [-5.48, 2.402, 7.312], [-5.48, -3.147, 7.312], [-1.278, 0.37, 7.312], [-9.682, 0.37, 7.312], [-7.364, 1.062, 7.772], [-7.364, -4.486, 7.772], [-3.162, 1.711, 7.771], [-11.566, 1.711, 7.771], [-8.595, -1.046, 8.78], [-8.595, 4.503, 8.78], [-12.796, -1.729, 8.78], [-4.393, -1.729, 8.78], [-10.498, -2.312, 9.03], [-10.498, 3.237, 9.03], [-14.699, -0.464, 9.03], [-6.296, -0.464, 9.03], [-8.058, 2.309, 9.457], [-8.058, -3.239, 9.457], [-3.857, 0.465, 9.457], [-12.26, 0.465, 9.457], [-9.962, -4.504, 9.715], [-9.962, 1.045, 9.715], [-5.76, 1.729, 9.715], [-14.164, 1.729, 9.715], [-11.232, -1.054, 10.825], [-2.839, -1.043, 10.836], [-7.033, 3.826, 10.831], [-7.033, -1.733, 10.823], [-13.119, -2.342, 11.056], [-4.713, -2.356, 11.058], [-8.91, -0.43, 11.038], [-8.924, 5.112, 11.061], [-10.673, -3.243, 11.493], [-10.67, 2.313, 11.492], [-6.469, 0.463, 11.486], [-14.871, 0.471, 11.506], [-4.188, 1.055, 11.764], [-12.551, 1.01, 11.731], [-8.382, -3.824, 11.746], [-8.37, 1.746, 11.743], [-13.773, -1.041, 12.772], [-5.428, -1.083, 12.778], [-9.557, -1.727, 12.766], [-9.644, 3.852, 12.792], [-7.331, 3.218, 13.165], [-7.298, -2.413, 13.158], [-11.491, -0.467, 13.167], [-3.13, -0.367, 13.193], [-4.944, 2.265, 13.645], [-13.349, 2.174, 13.544], [-9.175, -4.981, 13.613], [-9.117, 0.491, 13.528], [-6.816, 1.022, 13.721], [-15.258, 0.955, 13.781], [-11.028, -3.71, 13.755], [-11.033, 1.715, 13.716], [-8.228, 4.511, 14.799], [-7.962, -0.993, 14.748], [-12.314, -1.722, 14.842], [-3.9, -1.82, 14.716], [-10.003, -2.092, 15.011], [-10.108, 3.295, 14.99], [-14.418, -0.837, 14.962], [-5.692, -0.453, 15.015], [-18.847, 1.468, 16.587], [-16.184, 0.676, 16.821], [-13.515, -0.094, 17.086], [-19.37, 4.648, 17.037], [-16.816, 3.519, 17.101], [-20.893, -0.521, 17.012], [-18.203, -1.256, 17.162], [-15.652, -2.322, 16.926], [-21.444, 2.356, 16.903], [-14.39, 2.642, 16.084], [-20.123, -3.448, 16.884], [-26.013, 1.114, 16.082], [-23.601, 0.343, 17.11], [-19.744, 2.973, 19.294], [-17.192, 2.054, 19.36], [-14.574, 1.355, 19.219], [-11.978, 0.446, 19.365], [-17.76, 5.188, 19.272], [-21.748, 0.864, 19.335], [-19.166, 0.056, 19.354], [-16.518, -0.817, 19.367], [-22.341, 3.828, 19.345], [-23.62, -1.354, 19.362], [-21.026, -2.145, 19.332], [-18.462, -3.028, 19.305], [-24.297, 1.773, 19.371], [-20.695, 4.372, 21.711], [-18.109, 3.518, 21.711], [-15.524, 2.665, 21.711], [-12.938, 1.811, 21.711], [-10.353, 0.957, 21.711], [-22.634, 2.238, 21.711], [-20.048, 1.384, 21.711], [-17.463, 0.531, 21.711], [-14.877, -0.323, 21.711], [-24.573, 0.104, 21.711], [-21.988, -0.75, 21.711], [-19.402, -1.604, 21.711], [-16.816, -2.457, 21.711], [-18.54, 1.811, 24.064], [-15.955, 0.958, 24.064], [-13.369, 0.104, 24.064], [-19.186, 4.799, 24.064], [-16.601, 3.945, 24.064], [-20.479, -0.323, 24.064], [-17.894, -1.177, 24.064], [-15.308, -2.03, 24.064], [-21.126, 2.665, 24.064], [-14.015, 3.092, 24.064], [-19.833, -3.311, 24.064], [-25.65, 1.384, 24.064], [-23.065, 0.531, 24.064]]}, "structure_relaxed_by_DFT": {"cell_angstrom": [[-8.403, 5.549, 0.0], [-8.403, -5.549, 0.0], [0.0, 0.0, 29.564]], "elements": ["Si", "Si", "Si", "Si", "Ni", "Ni", "Ni", "Ni", "Ni", "Ni", "Ni", "Ni", "Si", "Si", "Si", "Si", "Si", "Si", "Si", "Si", "Ni", "Ni", "Ni", "Ni", "Ni", "Ni", "Ni", "Ni", "Si", "Si", "Si", "Si", "Si", "Si", "Si", "Si", "Ni", "Ni", "Ni", "Ni", "Ni", "Ni", "Ni", "Ni", "Si", "Si", "Si", "Si", "Si", "Si", "Si", "Si", "Ni", "Ni", "Ni", "Ni", "Ni", "Ni", "Ni", "Ni", "Si", "Si", "Si", "Si", "Si", "Si", "Si", "Si", "Ni", "Ni", "Ni", "Ni", "Ni", "Ni", "Ni", "Ni", "Si", "Si", "Si", "Si", "Ag", "Ag", "Ag", "Ag", "Ag", "Ag", "Ag", "Ag", "Ag", "Ag", "Ag", "Ag", "Ag", "Ag", "Ag", "Ag", "Ag", "Ag", "Ag", "Ag", "Ag", "Ag", "Ag", "Ag", "Ag", "Ag", "Ag", "Ag", "Ag", "Ag", "Ag", "Ag", "Ag", "Ag", "Ag", "Ag", "Ag", "Ag", "Ag", "Ag", "Ag", "Ag", "Ag", "Ag", "Ag", "Ag", "Ag", "Ag", "Ag", "Ag", "Ag", "Ag"], "positions_angstrom": [[-11.058, -3.52, 5.5], [-11.058, 2.029, 5.5], [-6.857, 0.744, 5.5], [-15.26, 0.744, 5.5], [-4.656, 1.026, 5.808], [-13.059, 1.026, 5.808], [-8.858, -3.802, 5.809], [-8.858, 1.747, 5.809], [-14.329, -0.919, 6.818], [-5.926, -0.919, 6.818], [-10.128, -1.857, 6.818], [-10.128, 3.692, 6.818], [-7.805, 3.372, 6.86], [-7.805, -2.176, 6.86], [-12.006, -0.599, 6.86], [-3.604, -0.599, 6.86], [-5.48, 2.402, 7.312], [-5.48, -3.147, 7.312], [-1.278, 0.37, 7.312], [-9.682, 0.37, 7.312], [-7.364, 1.062, 7.772], [-7.364, -4.486, 7.772], [-3.162, 1.711, 7.771], [-11.566, 1.711, 7.771], [-8.595, -1.046, 8.78], [-8.595, 4.503, 8.78], [-12.796, -1.729, 8.78], [-4.393, -1.729, 8.78], [-10.498, -2.312, 9.03], [-10.498, 3.237, 9.03], [-14.699, -0.464, 9.03], [-6.296, -0.464, 9.03], [-8.058, 2.309, 9.457], [-8.058, -3.239, 9.457], [-3.857, 0.465, 9.457], [-12.26, 0.465, 9.457], [-9.962, -4.504, 9.715], [-9.962, 1.045, 9.715], [-5.76, 1.729, 9.715], [-14.164, 1.729, 9.715], [-11.23, -1.046, 10.832], [-2.829, -1.04, 10.835], [-7.029, 3.821, 10.832], [-7.026, -1.739, 10.823], [-13.109, -2.357, 11.046], [-4.697, -2.365, 11.04], [-8.904, -0.431, 11.024], [-8.903, 5.136, 11.041], [-10.668, -3.237, 11.501], [-10.663, 2.308, 11.487], [-6.461, 0.457, 11.484], [-14.872, 0.469, 11.505], [-4.17, 1.045, 11.749], [-12.553, 1.02, 11.726], [-8.375, -3.815, 11.747], [-8.357, 1.739, 11.724], [-13.762, -1.047, 12.742], [-5.404, -1.088, 12.733], [-9.554, -1.718, 12.755], [-9.599, 3.848, 12.729], [-7.294, 3.189, 13.158], [-7.282, -2.394, 13.164], [-11.482, -0.442, 13.165], [-3.106, -0.394, 13.176], [-4.943, 2.254, 13.648], [-13.359, 2.184, 13.558], [-9.177, -4.998, 13.628], [-9.124, 0.501, 13.515], [-6.819, 0.994, 13.706], [-15.26, 0.953, 13.762], [-11.039, -3.731, 13.753], [-11.036, 1.739, 13.7], [-8.204, 4.476, 14.755], [-8.014, -0.999, 14.737], [-12.308, -1.702, 14.799], [-3.923, -1.8, 14.701], [-10.05, -2.09, 14.99], [-10.144, 3.378, 14.919], [-14.41, -0.845, 14.934], [-5.756, -0.529, 14.98], [-18.856, 1.465, 16.593], [-16.212, 0.68, 16.776], [-13.531, -0.071, 17.033], [-19.36, 4.749, 16.958], [-16.846, 3.534, 17.063], [-20.908, -0.513, 16.97], [-18.21, -1.271, 17.116], [-15.626, -2.278, 16.915], [-21.441, 2.365, 16.847], [-14.391, 2.632, 16.13], [-20.138, -3.441, 16.849], [-25.985, 1.239, 16.045], [-23.615, 0.352, 17.045], [-19.732, 2.994, 19.177], [-17.194, 2.048, 19.28], [-14.577, 1.367, 19.156], [-11.986, 0.449, 19.288], [-17.766, 5.187, 19.223], [-21.75, 0.882, 19.255], [-19.168, 0.065, 19.269], [-16.514, -0.816, 19.285], [-22.334, 3.829, 19.273], [-23.621, -1.343, 19.278], [-21.027, -2.134, 19.256], [-18.472, -3.035, 19.231], [-24.305, 1.772, 19.282], [-20.69, 4.362, 21.589], [-18.104, 3.508, 21.589], [-15.518, 2.655, 21.589], [-12.933, 1.801, 21.589], [-10.347, 0.947, 21.589], [-22.629, 2.228, 21.589], [-20.043, 1.374, 21.589], [-17.458, 0.52, 21.589], [-14.872, -0.333, 21.589], [-24.568, 0.094, 21.589], [-21.982, -0.76, 21.589], [-19.397, -1.614, 21.589], [-16.811, -2.467, 21.589], [-18.535, 1.801, 23.942], [-15.949, 0.947, 23.942], [-13.364, 0.094, 23.942], [-19.181, 4.789, 23.942], [-16.596, 3.935, 23.942], [-20.474, -0.333, 23.942], [-17.888, -1.187, 23.942], [-15.303, -2.041, 23.942], [-21.12, 2.655, 23.942], [-14.01, 3.082, 23.942], [-19.828, -3.321, 23.942], [-25.645, 1.374, 23.942], [-23.06, 0.52, 23.942]]}, "run_times": ["search of a film's placings with PET-MAD (132 atoms): 139 s on 16 vCPUs (AMD EPYC).", "r²SCAN+rVV10 relaxation of a slab, 5 runs (52 to 132 atoms): 49 to 836 s each on 16 vCPUs (AMD EPYC, Intel Xeon)."]}